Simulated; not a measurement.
{"formula": "RbMoH2Cl8", "space_group": "P-1", "property": "a calculation that gave no result", "of": {"calculation": "magnetocrystalline anisotropy", "settings": {"functional": "r2SCAN", "self-consistent": false}}, "method": {"name": "magnetocrystalline anisotropy, for the crystal as relaxed in r²SCAN+U+rVV10 (U = 2.7 eV on Mo)", "program": "dft"}, "notes": ["The remaining notes are on the crystal's structure and ground state.", "r²SCAN+U+rVV10 can choose the wrong magnetic order, or give one to a crystal that really has none."], "caution": "The crystal's structure or ground state is in some doubt; see the notes after the results.", "structure": {"cell": {"a": 6.041, "b": 6.107, "c": 8.87, "alpha": 77.76, "beta": 76.92, "gamma": 77.62}, "sites": [["Rb", "1a", 0, 0, 0], ["Mo", "1b", 0, 0, 0.5], ["H", "2i", 0.4771, 0.7027, 0.2738], ["Cl", "2i", 0.177, 0.2043, 0.2632], ["Cl", "2i", 0.073, 0.2564, 0.6357], ["Cl", "2i", 0.355, 0.7677, 0.526], ["Cl", "2i", 0.5346, 0.6892, 0.1248]], "relaxed_in": "r²SCAN+U+rVV10 (U = 2.7 eV on Mo)", "starting_structure": "a calculated one from the Alexandria database"}, "ground_state": {"method": "r²SCAN+U+rVV10", "program": "dft", "energy_above_hull_meV_per_atom": 32, "magnetic_order": "ferromagnetic", "kind_of_order_is_decided_in_this_method": false}, "notes_on_the_results": {"notes": ["The anisotropy is not settled, since second variation couldn't be solved, and self-consistent runs alone aren't made for an order of so low a symmetry. The finest k-mesh has 60 points, with a smearing of 0.05 eV.", "The remaining notes are on the crystal's structure and ground state.", "The crystal's relaxation moved far from the starting structure.", "The magnetic order is undecided, since the lowest states are too close to rank with confidence.", "The gap in r²SCAN+U+rVV10 may be too narrow, but a U on Mo or W can also open a gap in a crystal that is really a metal."]}, "run_times": {"this_calculation": ["r²SCAN single point with force-theorem magnetic anisotropy, stopped by an error (12 atoms, 60 k-points, spin-polarised): 60 s on 16 vCPUs (Intel Xeon).", "r²SCAN single point (12 atoms, 60 k-points, spin-polarised): 40 s on 16 vCPUs (Intel Xeon).", "pymatgen, Ewald sums of magnetic dipoles: 2 s on 4 vCPUs (AMD EPYC).", "Together these used 27 vCPU-minutes."]}}